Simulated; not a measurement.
{"series": "Core levels of the products of the adsorption of SF4 on Si(100)", "what_changes": "how the surface is ended", "about": "These values are gathered from the members' own records, and the series may have further members that aren't given here. A pair of members is compared in the methods that have both. The methods disagree on it if two put it in opposite orders, each by more than any stated margin, and it's otherwise too close to tell if one is within that margin. Signs are counted likewise. A percentage is null where the mean size is within the margin. Agreement between methods doesn't show that they're right.", "quantities": [{"quantity": "S 2p3/2 binding energy from the clean face's vacuum level, in eV", "methods_and_checks": ["Plane-wave PAW DFT in VASP 6.6.1, as the difference of total energies with and without a core hole, corrected on a surface for the hole's periodic images. Each functional takes the same structure, which r²SCAN+rVV10 in our DFT code relaxed, mostly from a learned potential's proposal. Each element's binding energies are tied to one measured line, so the functionals' agreement on their size shows little, and it's their changes between members that test them. The runs have a frozen core, and on our test molecules r²SCAN's 2p shifts of Al, Si, P and S were on average 6 to 7% larger than all-electron PySCF's, by up to 0.6 eV, and some metals' were off by as large a share or more. A small shift whose initial- and final-state parts nearly cancel can be off by a larger one. A member with unlike atoms of an element gives the sort that its note names. Unless the quantity names an element, that atom can be of another element from one member to the next, as the one that binds comes first. Outside metals each face has its own zero, its vacuum level, so a change of binding energy between faces includes that of their potentials, and spectra wouldn't show it as it stands. Members can differ in their site and coverage, and their own records have the known errors."], "members": [{"member": "bare Si(100), with buckled dimers (p(2×2))", "note": "2p3/2 of S in FS, bonded to F, and to Si of the surface; its own record has a doubt; its sort is unchecked against measurements. Its energy was slow to settle, probably as electrons drifted into a level that the hole pulls down, so every functional's value may include some or all of that transfer.", "r²SCAN": 168.11, "HSE06": 168.21, "PBEsol": 168.02}, {"member": "Si(100)-(2×1), with one Cl on each dimer atom", "note": "2p3/2 of S in F2S (which has no bond to the surface), bonded to 2 F; its own record has a doubt; its sort is unchecked against measurements. Its energy was slow to settle, probably as electrons drifted into a level that the hole pulls down, so every functional's value may include some or all of that transfer. Its values, but for PBEsol's, are from a second start, which stops sooner, with less transfer of electrons, and where a transfer is real the first may be the better.", "HSE06": 171.76, "PBEsol": 171.29}, {"member": "Si(100)-(2×1), with one H on each dimer atom", "note": "2p3/2 of S in F2S, bonded to 2 F, and to 2 Si of the surface; its own record has a doubt; its sort is unchecked against measurements. Its energy was slow to settle, probably as electrons drifted into a level that the hole pulls down, so every functional's value may include some or all of that transfer.", "r²SCAN": 169.04, "HSE06": 169.2, "PBEsol": 168.91}, {"member": "Si(100)-(2×1), with one OH and one H on each dimer, and every OH on the same side of the row", "note": "2p3/2 of S in F2S (which has no bond to the surface), bonded to 2 F; its own record has a doubt; its sort is unchecked against measurements. Its energy was slow to settle, probably as electrons drifted into a level that the hole pulls down, so every functional's value may include some or all of that transfer.", "r²SCAN": 170.4, "HSE06": 170.92, "PBEsol": 170.21}]}, {"quantity": "shift from free SF4's S bonded to 4 F, in eV", "methods_and_checks": ["Plane-wave PAW DFT in VASP 6.6.1, as the difference of total energies with and without a core hole, corrected on a surface for the hole's periodic images. Each functional takes the same structure, which r²SCAN+rVV10 in our DFT code relaxed, mostly from a learned potential's proposal. Each element's binding energies are tied to one measured line, so the functionals' agreement on their size shows little, and it's their changes between members that test them. The runs have a frozen core, and on our test molecules r²SCAN's 2p shifts of Al, Si, P and S were on average 6 to 7% larger than all-electron PySCF's, by up to 0.6 eV, and some metals' were off by as large a share or more. A small shift whose initial- and final-state parts nearly cancel can be off by a larger one. A member with unlike atoms of an element gives the sort that its note names. Unless the quantity names an element, that atom can be of another element from one member to the next, as the one that binds comes first. Outside metals each face has its own zero, its vacuum level, so a change of binding energy between faces includes that of their potentials, and spectra wouldn't show it as it stands. Members can differ in their site and coverage, and their own records have the known errors."], "members": [{"member": "bare Si(100), with buckled dimers (p(2×2))", "note": "2p3/2 of S in FS, bonded to F, and to Si of the surface; counted from free SF4's S bonded to 4 F; its own record has a doubt; its sort is unchecked against measurements. Its energy was slow to settle, probably as electrons drifted into a level that the hole pulls down, so every functional's value may include some or all of that transfer.", "r²SCAN": -9.29, "HSE06": -9.55, "PBEsol": -9.03}, {"member": "Si(100)-(2×1), with one Cl on each dimer atom", "note": "2p3/2 of S in F2S (which has no bond to the surface), bonded to 2 F; counted from free SF4's S bonded to 4 F; its own record has a doubt; its sort is unchecked against measurements. Its energy was slow to settle, probably as electrons drifted into a level that the hole pulls down, so every functional's value may include some or all of that transfer. Its values, but for PBEsol's, are from a second start, which stops sooner, with less transfer of electrons, and where a transfer is real the first may be the better.", "r²SCAN": -5.83, "HSE06": -6.0, "PBEsol": -5.76}, {"member": "Si(100)-(2×1), with one H on each dimer atom", "note": "2p3/2 of S in F2S, bonded to 2 F, and to 2 Si of the surface; counted from free SF4's S bonded to 4 F; its own record has a doubt; its sort is unchecked against measurements. Its energy was slow to settle, probably as electrons drifted into a level that the hole pulls down, so every functional's value may include some or all of that transfer.", "r²SCAN": -8.37, "HSE06": -8.56, "PBEsol": -8.14}, {"member": "Si(100)-(2×1), with one OH and one H on each dimer, and every OH on the same side of the row", "note": "2p3/2 of S in F2S (which has no bond to the surface), bonded to 2 F; counted from free SF4's S bonded to 4 F; its own record has a doubt; its sort is unchecked against measurements. Its energy was slow to settle, probably as electrons drifted into a level that the hole pulls down, so every functional's value may include some or all of that transfer.", "r²SCAN": -7.0, "HSE06": -6.84, "PBEsol": -6.84}], "agreement": {"margin": 0.1, "all methods": {"on_each_member's_sign": {"agree": 4, "disagree": 0}, "on_each_pair's_order": {"agree": 6, "disagree": 0}}, "HSE06 against r²SCAN": {"on_each_member's_sign": {"agree": 4, "disagree": 0}, "on_each_pair's_order": {"agree": 6, "disagree": 0}, "mean_difference": -0.115, "mean_absolute_difference_as_percent_of_the_mean_size": 2.6, "mean_absolute_difference_in_changes_between_members_as_percent_of_their_mean_size": 10.9}, "PBEsol against r²SCAN": {"on_each_member's_sign": {"agree": 4, "disagree": 0}, "on_each_pair's_order": {"agree": 6, "disagree": 0}, "mean_difference": 0.18, "mean_absolute_difference_as_percent_of_the_mean_size": 2.4, "mean_absolute_difference_in_changes_between_members_as_percent_of_their_mean_size": 5.4}}}, {"quantity": "F 1s binding energy from the clean face's vacuum level, in eV", "methods_and_checks": ["Plane-wave PAW DFT in VASP 6.6.1, as the difference of total energies with and without a core hole, corrected on a surface for the hole's periodic images. Each functional takes the same structure, which r²SCAN+rVV10 in our DFT code relaxed, mostly from a learned potential's proposal. Each element's binding energies are tied to one measured line, so the functionals' agreement on their size shows little, and it's their changes between members that test them. The runs have a frozen core, and on our test molecules r²SCAN's 2p shifts of Al, Si, P and S were on average 6 to 7% larger than all-electron PySCF's, by up to 0.6 eV, and some metals' were off by as large a share or more. A small shift whose initial- and final-state parts nearly cancel can be off by a larger one. A member with unlike atoms of an element gives the sort that its note names. Unless the quantity names an element, that atom can be of another element from one member to the next, as the one that binds comes first. Outside metals each face has its own zero, its vacuum level, so a change of binding energy between faces includes that of their potentials, and spectra wouldn't show it as it stands. Members can differ in their site and coverage, and their own records have the known errors."], "members": [{"member": "bare Si(100), with buckled dimers (p(2×2))", "note": "1s of F, bonded to Si of the surface; its own record has a doubt; its sort is unchecked against measurements", "r²SCAN": 690.39, "HSE06": 690.26, "PBEsol": 690.32}, {"member": "Si(100)-(2×1), with one Cl on each dimer atom", "note": "1s of F, bonded to Si of the surface; the mean of 1 at 691.11 and 1 at 691.57 in r²SCAN; its sort is unchecked against measurements", "r²SCAN": 691.34, "HSE06": 691.29, "PBEsol": 691.21}, {"member": "Si(100)-(2×1), with one H on each dimer atom", "note": "1s of F, bonded to Si of the surface; its sort is unchecked against measurements", "r²SCAN": 690.23, "HSE06": 690.13, "PBEsol": 690.18}, {"member": "Si(100)-(2×1), with one OH and one H on each dimer, and every OH on the same side of the row", "note": "1s of F, bonded to Si of the surface; its sort is unchecked against measurements", "r²SCAN": 690.35, "HSE06": 690.26, "PBEsol": 690.28}], "agreement": {"margin": 0.1, "all methods": {"on_each_member's_sign": {"agree": 4, "disagree": 0}, "on_each_pair's_order": {"agree": 4, "disagree": 0, "too_close_to_tell": 2}}, "HSE06 against r²SCAN": {"on_each_member's_sign": {"agree": 4, "disagree": 0}, "on_each_pair's_order": {"agree": 5, "disagree": 0, "too_close_to_tell": 1}, "mean_difference": -0.0925, "mean_absolute_difference_as_percent_of_the_mean_size": 0.0, "mean_absolute_difference_in_changes_between_members_as_percent_of_their_mean_size": 7.4}, "PBEsol against r²SCAN": {"on_each_member's_sign": {"agree": 4, "disagree": 0}, "on_each_pair's_order": {"agree": 4, "disagree": 0, "too_close_to_tell": 2}, "mean_difference": -0.08, "mean_absolute_difference_as_percent_of_the_mean_size": 0.0, "mean_absolute_difference_in_changes_between_members_as_percent_of_their_mean_size": 7.1}}}, {"quantity": "shift from free SF4's F bonded to S, in eV", "methods_and_checks": ["Plane-wave PAW DFT in VASP 6.6.1, as the difference of total energies with and without a core hole, corrected on a surface for the hole's periodic images. Each functional takes the same structure, which r²SCAN+rVV10 in our DFT code relaxed, mostly from a learned potential's proposal. Each element's binding energies are tied to one measured line, so the functionals' agreement on their size shows little, and it's their changes between members that test them. The runs have a frozen core, and on our test molecules r²SCAN's 2p shifts of Al, Si, P and S were on average 6 to 7% larger than all-electron PySCF's, by up to 0.6 eV, and some metals' were off by as large a share or more. A small shift whose initial- and final-state parts nearly cancel can be off by a larger one. A member with unlike atoms of an element gives the sort that its note names. Unless the quantity names an element, that atom can be of another element from one member to the next, as the one that binds comes first. Outside metals each face has its own zero, its vacuum level, so a change of binding energy between faces includes that of their potentials, and spectra wouldn't show it as it stands. Members can differ in their site and coverage, and their own records have the known errors."], "members": [{"member": "bare Si(100), with buckled dimers (p(2×2))", "note": "1s of F, bonded to Si of the surface; counted from free SF4's F bonded to S (the mean of 4 such atoms, at 693.94 eV in r²SCAN, which lie from 692.80 to 695.08); its own record has a doubt; its sort is unchecked against measurements", "r²SCAN": -3.55, "HSE06": -3.66, "PBEsol": -3.57}, {"member": "Si(100)-(2×1), with one Cl on each dimer atom", "note": "1s of F, bonded to Si of the surface; the mean of 1 at -2.83 and 1 at -2.37 in r²SCAN; counted from free SF4's F bonded to S (the mean of 4 such atoms, at 693.94 eV in r²SCAN, which lie from 692.80 to 695.08); its sort is unchecked against measurements", "r²SCAN": -2.6, "HSE06": -2.63, "PBEsol": -2.68}, {"member": "Si(100)-(2×1), with one H on each dimer atom", "note": "1s of F, bonded to Si of the surface; counted from free SF4's F bonded to S (the mean of 4 such atoms, at 693.94 eV in r²SCAN, which lie from 692.80 to 695.08); its sort is unchecked against measurements", "r²SCAN": -3.71, "HSE06": -3.8, "PBEsol": -3.7}, {"member": "Si(100)-(2×1), with one OH and one H on each dimer, and every OH on the same side of the row", "note": "1s of F, bonded to Si of the surface; counted from free SF4's F bonded to S (the mean of 4 such atoms, at 693.94 eV in r²SCAN, which lie from 692.80 to 695.08); its sort is unchecked against measurements", "r²SCAN": -3.59, "HSE06": -3.66, "PBEsol": -3.6}], "agreement": {"margin": 0.1, "all methods": {"on_each_member's_sign": {"agree": 4, "disagree": 0}, "on_each_pair's_order": {"agree": 4, "disagree": 0, "too_close_to_tell": 2}}, "HSE06 against r²SCAN": {"on_each_member's_sign": {"agree": 4, "disagree": 0}, "on_each_pair's_order": {"agree": 5, "disagree": 0, "too_close_to_tell": 1}, "mean_difference": -0.075, "mean_absolute_difference_as_percent_of_the_mean_size": 2.2, "mean_absolute_difference_in_changes_between_members_as_percent_of_their_mean_size": 7.7}, "PBEsol against r²SCAN": {"on_each_member's_sign": {"agree": 4, "disagree": 0}, "on_each_pair's_order": {"agree": 4, "disagree": 0, "too_close_to_tell": 2}, "mean_difference": -0.025, "mean_absolute_difference_as_percent_of_the_mean_size": 0.9, "mean_absolute_difference_in_changes_between_members_as_percent_of_their_mean_size": 8.3}}}, {"quantity": "shift from the substrate's own line, of a surface atom that the species has changed, in eV", "methods_and_checks": ["Plane-wave PAW DFT in VASP 6.6.1, as the difference of total energies with and without a core hole, corrected on a surface for the hole's periodic images. Each functional takes the same structure, which r²SCAN+rVV10 in our DFT code relaxed, mostly from a learned potential's proposal. Each element's binding energies are tied to one measured line, so the functionals' agreement on their size shows little, and it's their changes between members that test them. The runs have a frozen core, and on our test molecules r²SCAN's 2p shifts of Al, Si, P and S were on average 6 to 7% larger than all-electron PySCF's, by up to 0.6 eV, and some metals' were off by as large a share or more. A small shift whose initial- and final-state parts nearly cancel can be off by a larger one. A member with unlike atoms of an element gives the sort that its note names. Unless the quantity names an element, that atom can be of another element from one member to the next, as the one that binds comes first. Outside metals each face has its own zero, its vacuum level, so a change of binding energy between faces includes that of their potentials, and spectra wouldn't show it as it stands. Members can differ in their site and coverage, and their own records have the known errors."], "members": [{"member": "bare Si(100), with buckled dimers (p(2×2))", "note": "2p3/2 of surface Si bonded to 3 Si, and to F of the species; its own record has a doubt; its sort is unchecked against measurements", "r²SCAN": 1.01, "HSE06": 1.03, "PBEsol": 0.91}, {"member": "Si(100)-(2×1), with one Cl on each dimer atom", "note": "2p3/2 of surface Si bonded to Cl and 2 Si, and to F of the species; its sort is unchecked against measurements", "r²SCAN": 2.02, "HSE06": 2.02, "PBEsol": 1.79}, {"member": "Si(100)-(2×1), with one H on each dimer atom", "note": "2p3/2 of surface Si bonded to 2 Si, and to 2 F of the species; its sort is unchecked against measurements", "r²SCAN": 2.29, "HSE06": 2.31, "PBEsol": 2.07}, {"member": "Si(100)-(2×1), with one OH and one H on each dimer, and every OH on the same side of the row", "note": "2p3/2 of surface Si bonded to O and 2 Si, and to F of the species; its sort is unchecked against measurements", "r²SCAN": 2.04, "HSE06": 2.02, "PBEsol": 1.84}], "agreement": {"margin": 0.1, "all methods": {"on_each_member's_sign": {"agree": 4, "disagree": 0}, "on_each_pair's_order": {"agree": 5, "disagree": 0, "too_close_to_tell": 1}}, "HSE06 against r²SCAN": {"on_each_member's_sign": {"agree": 4, "disagree": 0}, "on_each_pair's_order": {"agree": 5, "disagree": 0, "too_close_to_tell": 1}, "mean_difference": 0.005, "mean_absolute_difference_as_percent_of_the_mean_size": 0.8, "mean_absolute_difference_in_changes_between_members_as_percent_of_their_mean_size": 3.6}, "PBEsol against r²SCAN": {"on_each_member's_sign": {"agree": 4, "disagree": 0}, "on_each_pair's_order": {"agree": 5, "disagree": 0, "too_close_to_tell": 1}, "mean_difference": -0.188, "mean_absolute_difference_as_percent_of_the_mean_size": 10.2, "mean_absolute_difference_in_changes_between_members_as_percent_of_their_mean_size": 10.6}}}]}